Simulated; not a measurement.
{"formula": "Ca2Pd4Ge3Bi", "space_group": "P-4m2", "property": "plasma frequency and Fermi velocity", "method": {"name": "r²SCAN", "program": "The DFT code and BoltzTraP2 26.3.1", "known_error": "In our tests on 28 metals, its plasma frequencies missed the measured ones by 13% in the median and were mostly too high, most of all in the magnets Fe and FeSn, at 1.7 and 2.6 times the measured."}, "notes": ["BoltzTraP2 interpolated the bands from 1650 irreducible k-points. The sums over the Fermi surface are at 300 K, without spin–orbit coupling. The plasma frequency is Drude's, unscreened. All electrons are taken to have one mean free path λ, which isn't calculated. Correlations that make electrons heavier are left out."], "values": {"plasma_frequency_eV": 4.88, "rms_fermi_velocity_1e5_m_per_s": 6.7, "resistivity_times_mean_free_path_1e-16_ohm_m2": 14.3, "lowest_plasma_frequency_eV": 1.99, "highest_plasma_frequency_eV": 5.81, "resistivity_times_mean_free_path_along_best_axis_1e-16_ohm_m2": 10.1, "resistivity_times_mean_free_path_along_worst_axis_1e-16_ohm_m2": 79.4}, "structure": {"cell": {"a": 4.366, "c": 10.619}, "sites": [["Ca", "2g", 0, 0.5, 0.2358], ["Pd", "1a", 0, 0, 0], ["Pd", "1b", 0.5, 0.5, 0], ["Pd", "2g", 0, 0.5, 0.6558], ["Ge", "1c", 0.5, 0.5, 0.5], ["Ge", "2g", 0, 0.5, 0.8839], ["Bi", "1d", 0, 0, 0.5]], "relaxed_in": "r²SCAN", "starting_structure": "a calculated one from the Alexandria database"}, "ground_state": {"method": "r²SCAN", "program": "dft", "energy_above_hull_meV_per_atom": 87, "magnetic_order": "none"}, "notes_on_the_results": {"notes": ["The plasma frequency is 5.81 eV in the ab plane and 1.99 along c, with a root mean square of 4.88. On their own k-mesh, these sums have 0.41 states per eV and atom at the Fermi level.", "The resistivity times λ is 10.1 × 10⁻¹⁶ Ω m² in the ab plane and 79.4 along c, with a harmonic mean of 14.3."]}, "run_times": {"this_property": ["r²SCAN single point with band energies (10 atoms, 256 k-points, bands at 50 k-points): 36 s on 4 vCPUs (AMD EPYC).", "r²SCAN single point with band energies, 9 runs (10 atoms, 256 k-points): from 17 s (bands at 105 k-points) to 38 s (bands at 320 k-points) on 16 vCPUs (AMD EPYC), summing to 4.8 min.", "BoltzTraP2, band interpolation and Boltzmann transport, 5 runs (10 atoms, 6 bands): from 4 s (50 irreducible k-points) to 22 s (1,650 irreducible k-points) on 4 vCPUs (AMD EPYC), summing to 44 s.", "Together these used 82 vCPU-minutes."]}}